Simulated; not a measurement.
{"formula": "Na2FeS2", "space_group": "Ibam", "property": "Bader charges", "method": {"name": "r²SCAN, with Bader's analysis of the density", "program": "our DFT code", "known_error": "In our tests on over 100 crystals, our DFT code's and VASP's mean charges of an element differed by 0.01 e in the median, and by about 0.3 e at most, in perchlorates, where our DFT code's match a calculation with all the electrons."}, "notes": ["A Bader charge is not an oxidation state: in a salt it's usually smaller, and in an alloy it also counts how the atoms share the space.", "Our own script averages the atoms' charges, and gives any maximum of the density on a bond between two like atoms of a non-metal or metalloid to those atoms.", "The remaining notes are on the crystal's structure and ground state.", "r²SCAN can choose the wrong magnetic order, or give one to a crystal that really has none.", "r²SCAN puts the magnetic metals Cr, Fe and Co too low in energy beside many of their compounds, so this crystal's energy above the hull may be too high."], "caution": "The crystal's structure or ground state is in some doubt; see the notes after the results.", "structure": {"cell": {"a": 6.395, "b": 11.425, "c": 5.563}, "sites": [["Na", "8j", 0.1552, 0.3543, 0], ["Fe", "4a", 0, 0, 0.25], ["S", "8j", 0.2146, 0.1116, 0]], "relaxed_in": "r²SCAN", "starting_structure": "a calculated one from the Open Quantum Materials Database"}, "values": {"mean_charges_e": {"Na": 0.85, "Fe": 0.92, "S": -1.32}, "mean_basin_volumes_Å3": {"Na": 9.7, "Fe": 12.4, "S": 34.9}}, "ground_state": {"method": "r²SCAN", "program": "our DFT code", "energy_above_hull_meV_per_atom": 3, "magnetic_order": "antiferromagnetic"}, "notes_on_the_results": {"notes": ["The remaining notes are on the crystal's structure and ground state.", "Without a U, the gap in r²SCAN of a compound with moments on an open d shell can be several times too narrow."]}, "run_times": {"this_property": ["Our DFT code, r²SCAN single point with Bader charges (20 atoms, 128 k-points, spin-polarised): 66 s on 16 vCPUs (Intel Xeon)."]}}